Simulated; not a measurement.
{"formula": "TeO2", "space_group": "Fdd2", "property": "point defect", "of": {"defect": "Sn on Te's site"}, "method": {"name": "DD-RSH-CAM supercell at one k-point, with the atoms held where r²SCAN left them after a search in PBEsol, and corrected for its size", "program": "VASP 6.6.1, with our DFT code for the band gap and the permittivities, and pydefect 0.10.1 for the correction"}, "notes": ["Charges from 0 to −2 were calculated, in a supercell of 54 atoms whose images lie 10.0 Å apart. There, at one mean-value k-point, away from Γ, VASP relaxed nine defect structures with PBEsol, and then, with r²SCAN, the best at each charge that the defect held. A relaxation stops, often at its first step in the second functional, once it is predicted to gain under 4 meV more in the first or 8 meV in the second, and that gain is counted. One that runs out of steps may have up to 50 meV left. The size correction (after Kumagai and Oba) uses a static permittivity of 5 to 28 by axis.", "Only the nearest neighbours are listed, so longer bonds may be left out.", "The remaining notes are on the crystal's structure and ground state.", "The gap in r²SCAN is typically 20 to 30% too narrow, by our tests."], "caution": "Some of these results are doubtful; see the notes after them.", "values": {"host_band_gap_eV": 5.49, "stable_charges": [0, -1, -2], "further_charges_may_be_stable": true, "transition_levels": [{"charges": "0/-1", "above_valence_band_eV": 3.12, "below_conduction_band_eV": 2.37}, {"charges": "-1/-2", "above_valence_band_eV": 3.17, "below_conduction_band_eV": 2.32}]}, "structure": {"cell": {"a": 8.207, "b": 10.389, "c": 4.496}, "sites": [["Te", "8a", 0, 0, 0], ["O", "16b", 0.1015, 0.1879, 0.9641]], "relaxed_in": "r²SCAN", "starting_structure": "a calculated one from the Alexandria database"}, "ground_state": {"method": "r²SCAN", "program": "our DFT code", "energy_above_hull_meV_per_atom": 15, "magnetic_order": "none"}, "notes_on_the_results": {"notes": ["VASP then ran DD-RSH-CAM on three of the defect's structures and on the perfect cell, with the atoms held. Those are the states that were stable in r²SCAN or might become so, and the hybrid hasn't tested any other charge. The valence-band top is the perfect cell's highest level, moved by r²SCAN's step from its k-point to the true top, and the gap of 5.5 eV is DD-RSH-CAM's by our DFT code. These values leave out spin–orbit coupling, which narrows the ground state's gap by 0.04 eV. DD-RSH-CAM's share of exact exchange falls from 100% at short range to 23% at long range, which is the inverse of the crystal's electronic permittivity, and is half way between at 0.4 Å.", "As the Fermi level rises through the gap, the defect's charge goes from 0 to −1, then −2. (0/−1) lies 3.12 eV above the valence-band top and 2.37 eV below the conduction-band bottom. (−1/−2) lies 3.17 eV above the valence-band top and 2.32 eV below the conduction-band bottom. No positive state was found to be stable in the gap.", "Counting from the valence-band top, the study from r²SCAN's energies, in HSE06's gap of 4.4 eV, has (0/−1) at 2.32 eV; (−1/−2) at 2.44 eV. That puts (0/−1) 2.08 eV and (−1/−2) 1.96 eV below HSE06's conduction-band bottom.", "At a charge of −2, it has 4 O at 2.11 to 2.38 Å, where Te had 4 O at 1.89 to 2.13 Å. At a charge of −1, with one unpaired electron and 48% of the atoms' spin on one Sn, it has 4 O at 2.01 to 2.17 Å, where Te had 4 O at 1.89 to 2.13 Å. At a charge of 0, it has 4 O at 1.94 to 1.99 Å, where Te had 4 O at 1.89 to 2.13 Å, and lies 0.3 Å off the site.", "At a charge of −2, DD-RSH-CAM leaves a force of 0.8 eV/Å, net of any in the perfect cell, on an atom, so that state might gain up to some tenths of an eV by relaxing.", "No run was made at a positive charge, since the search stops where PBEsol shows no level of the defect's own for more holes, so such a state isn't ruled out.", "The charge −1 is stable by only 0.02 eV, which is within this method's error, so it may not be stable at all. In our tests on nine oxides of Zn, Cd or main-group metals, DD-RSH-CAM's gap was always wider than the measured one, by 0.7 eV on average. So this gap may be too wide, and levels may lie nearer one edge or both than is given.", "The remaining notes are on the crystal's structure and ground state.", "The crystal lies 15 meV per atom above another structure of this formula, a measured one (COD 1520934) in space group P2_12_12_1.", "Another structure of this formula, a measured one (COD 1530871) in space group P4_32_12, lies 14 meV per atom below the crystal."], "on_the_method": {"known_error": "This sort of defect wasn't checked systematically, but donors' levels deeper than 0.1 eV were 0.4 eV from measured ones on average, and anion vacancies' 0.2 eV."}}, "run_times": {"this_property": ["Our DFT code, r²SCAN DFPT permittivity and Born charges with their ground state (6 atoms, 5×5×5 k-mesh, further k-points of its own for the field's response): 12 s on 4 vCPUs (AMD EPYC).", "Our DFT code, RPA@r²SCAN dielectric matrix at one q-point with its ground state (6 atoms, 9 k-points, 860 empty bands, 150 eV screening cutoff): 18 s on 4 vCPUs (AMD EPYC).", "Our DFT code, DD-RSH-CAM single point (6 atoms, 75 k-points): 18 s on 16 vCPUs (AMD EPYC).", "Our DFT code, DD-RSH-CAM's screened stand-in single point with band energies (6 atoms, 75 k-points, bands at 3 k-points): 26 s on 16 vCPUs (AMD EPYC).", "Our DFT code, r²SCAN single point (6 atoms, 5×5×5 k-mesh): 5 s on 4 vCPUs (AMD EPYC).", "Our DFT code, HSE06 single point with band energies (6 atoms, 75 k-points, bands at 3 k-points): 23 s on 16 vCPUs (AMD EPYC).", "Our DFT code, r²SCAN single point with band energies (6 atoms, 7×7×7 k-mesh, bands at 4 k-points): 8 s on 4 vCPUs (AMD EPYC).", "Our DFT code, r²SCAN DFPT Γ-point phonons, permittivity and Born charges with their ground state (6 atoms, 5×5×5 k-mesh, further k-points of its own for the field's response): 11 s on 16 vCPUs (AMD EPYC).", "pydefect, finite-size charge corrections, 10 runs: 2 to 3 s each on 4 vCPUs, summing to 21 s.", "Its runs, timed or not, include those on the perfect crystal, and the semilocal search for the defect's structures."]}}